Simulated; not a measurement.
{"formula": "RbEuP4O12", "space_group": "P2_1/c", "property": "band gap", "method": {"name": "HSE06, without phonons or spin–orbit coupling", "program": "dft", "known_error": "We have no test on trivalent europium, whose empty 4f level may set the gap, and in our tests on three chalcogenides of divalent europium, whose gaps start from 4f levels, HSE06 was 1 to 1.5 eV narrower than the measured gap."}, "notes": ["HSE06 with spin–orbit coupling isn't set up here for magnets.", "Spin–orbit coupling, which is left out, splits a partly filled f shell, and may change this gap markedly.", "Coordinates of k are in the reciprocal axes of the conventional cell.", "The remaining notes are on the crystal's structure and ground state.", "r²SCAN puts Eu's filled 4f levels too high, which narrows the gap of a compound of divalent Eu or closes it, and its volume can be 5% too small. It also binds trivalent Eu too weakly, by about 0.6 eV for each Eu atom beyond its usual error, in our test against measurement.", "r²SCAN can choose the wrong magnetic order, or give one to a crystal that really has none."], "caution": "The crystal's structure or ground state is in some doubt; see the notes after the results.", "structure": {"cell": {"a": 10.435, "b": 8.991, "c": 12.853, "beta": 124.84}, "sites": [["Rb", "4e", 0.241, 0.0654, 0.044], ["Eu", "4e", 0.316, 0.7264, 0.8156], ["P", "4e", 0.0241, 0.0261, 0.275], ["P", "4e", 0.1983, 0.6054, 0.0212], ["P", "4e", 0.3212, 0.1726, 0.362], ["P", "4e", 0.3843, 0.0943, 0.7397], ["O", "4e", 0.0389, 0.546, 0.8963], ["O", "4e", 0.0676, 0.5838, 0.713], ["O", "4e", 0.1333, 0.5948, 0.3053], ["O", "4e", 0.1531, 0.1562, 0.3385], ["O", "4e", 0.1625, 0.7084, 0.0922], ["O", "4e", 0.2628, 0.0508, 0.5946], ["O", "4e", 0.2749, 0.2081, 0.7522], ["O", "4e", 0.3017, 0.6586, 0.9841], ["O", "4e", 0.3656, 0.0326, 0.3282], ["O", "4e", 0.422, 0.5373, 0.3229], ["O", "4e", 0.4248, 0.2427, 0.4886], ["O", "4e", 0.4837, 0.6788, 0.7455]], "relaxed_in": "r²SCAN", "starting_structure": "a calculated one from the Materials Project"}, "values": {"band_gap_eV": 3.72, "gap_type": "direct", "valence_top_at": "Γ", "conduction_bottom_at": "Γ", "least_direct_gap_eV": 3.72, "band_gap_with_spin_orbit_eV": null}, "ground_state": {"method": "r²SCAN", "program": "dft", "energy_above_hull_meV_per_atom": 0, "band_gap_eV": 0.77, "magnetic_order": "ferromagnetic", "kind_of_order_is_decided_in_this_method": false}, "notes_on_the_results": {"notes": ["Both edges belong to the majority spin.", "The conduction bands are as low at the zone-boundary point k = (0.5, 0, 0), to within 0.01 eV.", "The remaining notes are on the crystal's structure and ground state.", "Its Eu has a moment of about 6 μB, which marks it as trivalent, or nearly so. The real trivalent ion has no moment in its ground state, since its orbital moment, which is left out here, cancels its spin. r²SCAN also puts its one empty majority-spin 4f level at or just above the Fermi level, which closes any real gap or makes it far too narrow.", "The magnetic order is undecided, since the lowest states are too close to rank with confidence."]}, "run_times": {"this_property": ["HSE06 single point with band energies (72 atoms, 6 k-points, bands at 6 k-points, spin-polarised): 3.4 min on 32 vCPUs (AMD EPYC)."]}}